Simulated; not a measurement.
{"formula": "MgSnF6", "space_group": "R-3", "property": "refractive index and optical absorption", "method": {"name": "r²SCAN by independent particles, moved to HSE06's gap, without excitons, local fields, phonons or spin–orbit coupling", "program": "dft", "known_error": "In our tests on 54 crystals with direct gaps over 1.2 eV, it missed the refractive index measured below the gap by 3% on average, while Abbe numbers were about a quarter too high, and absorption near the edge was often only half the measured."}, "notes": ["The onsets rest on HSE06's gap, which is too narrow in such halides, and leave out excitons, which lower a real edge and so take back part of that error. In our tests on five, that gap lay from 1.5 eV under the measured edge of absorption to 0.3 above it.", "The remaining notes are on the crystal's structure and ground state.", "The gap of a halide in r²SCAN is typically 25 to 35% too narrow, by our tests."], "caution": "The crystal's structure or ground state is in some doubt; see the notes after the results.", "values": {"refractive_index_at_long_wavelengths": 1.41, "electronic_permittivity": 1.98, "refractive_index_at_589_nm": 1.42, "refractive_index_at_589_nm_by_polarisation": {"across c": 1.42, "along c": 1.41}, "birefringence_at_long_wavelengths": 0.001, "birefringence_at_589_nm": 0.001, "abbe_number": 95, "onset_of_direct_absorption_at_1_per_μm_eV": 8.08, "onset_above_band_gap_eV": 0.28, "onset_of_direct_absorption_at_10_per_μm_eV": 8.37, "direct_absorption_at_589_nm_per_μm": 0, "efficiency_of_an_ideal_solar_cell_0.5_μm_thick_by_direct_absorption_percent": 0.0}, "structure": {"cell": {"a": 5.194, "c": 13.744}, "sites": [["Mg", "3a", 0, 0, 0], ["Sn", "3b", 0, 0, 0.5], ["F", "18f", -0.0006, 0.3875, 0.7503]], "relaxed_in": "r²SCAN", "starting_structure": "a calculated one from the Materials Project"}, "ground_state": {"method": "r²SCAN", "program": "dft", "energy_above_hull_meV_per_atom": 0, "magnetic_order": "none"}, "notes_on_the_results": {"notes": ["Every transition is moved up by 1.48 eV, which makes the least direct gap 7.80 eV, as in HSE06. That is also its band gap.", "The transition across r²SCAN's least direct gap, at Γ, is forbidden or nearly so: its Kane energy 2|p|²/m is under 0.01 eV. The first transition at that point whose mean Kane energy is 1 eV or more lies 0.29 eV higher.", "The polarisations' onsets lie close together: their spread, from where one reaches 1 per μm to where all do, is 0.03 eV.", "Up to 15 eV, the mean ε₂, smoothed, has peaks of 1.3 at 9.6 eV, 2.0 at 12.1 eV, 1.3 at 12.8 eV and 1.7 at 14.4 eV.", "The remaining notes are on the crystal's structure and ground state.", "Learned potentials relaxed some other structures of this formula and put them higher, and DFT didn't calculate them, so one may still be lower."]}, "run_times": {"this_property": ["HSE06 single point (8 atoms, 4×4×4 k-mesh): 7 s on 16 vCPUs (AMD EPYC).", "r²SCAN single point with independent-particle optics, 2 runs (8 atoms, 196 k-points): 9 s (1 k-point for the optics, 17 empty bands) and 98 s (26 empty bands) on 4 vCPUs (AMD EPYC).", "Together these used 9.0 vCPU-minutes."]}}